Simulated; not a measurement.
{"formula": "BeZnSi2As4", "space_group": "I-4", "property": "electric field gradients and quadrupole couplings", "method": {"name": "r²SCAN", "program": "dft", "known_error": "In our tests on 74 crystals, 83 quadrupole couplings of various elements lay typically 10% from the measured ones, and within 25% four times in five, though small ones can be far off."}, "notes": ["The gradients are for atoms at rest. Vzz is the tensor's principal value of largest size. A coupling is the size of eQVzz/h, for the isotope's tabulated quadrupole moment Q (Stone, IAEA, INDC(NDS)-0833, 2021). A site's number counts its element's sites in the structure's order.", "The remaining notes are on the crystal's structure and ground state.", "The gap in r²SCAN is typically 20 to 30% too narrow, by our tests."], "values": {"sites": {"Be": {"Vzz_1e21_V_per_m2": 0.053, "asymmetry": 0.0, "isotope": "9Be", "quadrupole_coupling_size_MHz": 0.067, "highest_NQR_line_MHz": 0.034}, "Zn": {"Vzz_1e21_V_per_m2": 0.053, "asymmetry": 0.0, "isotope": "67Zn", "quadrupole_coupling_size_MHz": 0.157, "highest_NQR_line_MHz": 0.047}, "Si1": {"Vzz_1e21_V_per_m2": 0.5, "asymmetry": 0.0}, "Si2": {"Vzz_1e21_V_per_m2": -0.34, "asymmetry": 0.0}, "As": {"Vzz_1e21_V_per_m2": -15.6, "asymmetry": 0.79, "Vzz_axis": "at 39° to its shortest bond (to Be)", "isotope": "75As", "quadrupole_coupling_size_MHz": 117, "highest_NQR_line_MHz": 64.6}}}, "structure": {"cell": {"a": 5.464, "c": 10.812}, "sites": [["Be", "2a", 0, 0, 0], ["Zn", "2c", 0, 0.5, 0.25], ["Si", "2b", 0, 0, 0.5], ["Si", "2d", 0, 0.5, 0.75], ["As", "8g", 0.2373, 0.248, 0.8802]], "relaxed_in": "r²SCAN", "starting_structure": "a calculated one from the Open Quantum Materials Database"}, "ground_state": {"method": "r²SCAN", "program": "dft", "energy_above_hull_meV_per_atom": 10, "magnetic_order": "none"}, "notes_on_the_results": {"notes": ["By Löwdin's projections, As's p orbital along the axis of Vzz holds 1.49 electrons, and the two across it 1.15 each on average. These counts move charge from anions to cations, so they compare only between sites with like neighbours, and to about 0.03 electron. They can explain a change of tens of percent in a gradient, but no smaller one."]}, "run_times": {"this_property": ["r²SCAN single point with electric field gradients (8 atoms, 245 k-points): 9 s on 4 vCPUs (AMD EPYC).", "r²SCAN single point (8 atoms, 245 k-points): 9 s on 4 vCPUs (AMD EPYC).", "Together these used 72 vCPU-seconds."]}}